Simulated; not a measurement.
{"formula": "Ca6Si2O", "space_group": "Fm-3m", "property": "effective masses", "method": {"name": "r²SCAN without spin–orbit coupling or phonons, as the bare bands' conductivity masses, averaged over each edge's carriers at 300 K", "program": "The DFT code and BoltzTraP2 26.3.1", "known_error": "In our tests against HSE06 with spin–orbit coupling, r²SCAN's mean masses were 8% off for the electrons of 12 semiconductors and 13% off for the holes of nine, which were mostly too light."}, "notes": ["The distance to the next band is the least at one k-point, among the states within 0.1 eV of the edge.", "Coordinates of k are in the reciprocal axes of the conventional cell."], "caution": "The crystal's structure or ground state is in some doubt; see the notes after the results.", "structure": {"cell": {"a": 9.538}, "sites": [["Ca", "24e", 0.2462, 0, 0], ["Si", "8c", 0.25, 0.25, 0.25], ["O", "4a", 0, 0, 0]], "relaxed_in": "r²SCAN", "starting_structure": "a calculated one from the Alexandria database"}, "values": {"electron_mass_mₑ": 0.17, "electron_density_of_states_mass_mₑ": 0.39, "effective_density_of_conduction_states_at_300_K_per_cm3": 6e+18, "conduction_bottom_at": "Γ", "distance_to_the_next_conduction_band_eV": 0.0, "hole_mass_mₑ": 2.1, "hole_density_of_states_mass_mₑ": 8.7, "effective_density_of_valence_states_at_300_K_per_cm3": 6.4e+20, "valence_top_at": "near k = (0.15, 0.15, 0.15)", "distance_to_the_next_valence_band_eV": 0.0}, "ground_state": {"method": "r²SCAN", "program": "dft", "energy_above_hull_meV_per_atom": 89, "magnetic_order": "none"}, "notes_on_the_results": {"notes": ["Two bands meet at the conduction bottom.", "The remaining notes are on the crystal's structure and ground state.", "Another structure of this formula, one from Alexandria in space group P2_1/c, lies 22 meV per atom below the crystal.", "In r²SCAN, a gap as narrow as this crystal's is often half the real one, or less."]}, "run_times": {"this_property": ["r²SCAN single point with band energies, 2 runs (9 atoms, 5×5×5 k-mesh): 7 s (bands at 16 k-points) and 11 s (bands at 88 k-points) on 4 vCPUs (AMD EPYC).", "r²SCAN single point with band energies, 4 runs (9 atoms, 5×5×5 k-mesh): from 8 s (bands at 125 k-points) to 16 s (bands at 320 k-points) on 16 vCPUs (AMD EPYC), summing to 44 s.", "BoltzTraP2, band interpolation and Boltzmann transport (9 atoms, 5 bands, 345 irreducible k-points): 6 s on 4 vCPUs (AMD EPYC).", "Together these used 13 vCPU-minutes."]}}